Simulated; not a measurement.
{"formula": "V3O5F", "space_group": "Pmn2_1", "property": "relaxed structure and formation energy", "method": {"name": "r²SCAN+U (U = 1 eV on V)", "program": "dft", "known_error": "On oxides and halides with a U in our tests, it missed measured formation enthalpies by 0.03 eV per atom and volumes by 1% on average. Its competing phases and elements may have used any of our builds. Put on one zero, their energies agreed within 0.13 meV per atom in nine of ten, but about one magnetic run in fifty ended in another state."}, "notes": ["A learned potential took the relaxation's first steps, and DFT finished it. No distortion of lower symmetry was looked for, except any that an order of spins or orbitals brings, so the crystal may be unstable against one.", "The hull is built from a list of measured and predicted phases of these elements, in the same method. Most of those were relaxed by a learned potential and then loosely by DFT, which in a few left the potential's cell as it was.", "The energies of the metals with a U, and of O₂, F₂ and Cl₂, each have a shift that is fitted to measured formation enthalpies.", "In our tests on fluorides of Cr and Co, the method favoured the metal's higher valence by about 0.2 eV per metal atom, which bears on the energy above the hull.", "A label such as V1 counts that element's sites, in the structure's order.", "The formation energy is relative to V's fitted energy, O₂'s fitted energy and F₂'s fitted energy.", "In our tests on oxides, the gap in r²SCAN with a U missed measured ones by 0.5 eV on average, and was about as often too wide as too narrow.", "r²SCAN+U can choose the wrong magnetic order, or give one to a crystal that really has none."], "caution": "Some of these results are doubtful; see the notes after them.", "values": {"formation_energy_eV_per_atom": -2.608, "energy_above_hull_meV_per_atom": 0, "band_gap_eV": 0.36, "gap_is_direct": false, "least_direct_gap_eV": 0.55, "density_g_per_cm3": 4.53, "volume_Å3_per_atom": 10.25, "magnetic_order": "ferromagnetic", "kind_of_order_is_decided_in_this_method": true, "net_moment_μB_per_formula_unit": 4.0, "dimensions_of_bonding": 3, "is_polar": true, "nearest_neighbours_Å": {"V–O": 1.74, "V–F": 2.07}, "neighbours": {"V1": "5 O (1 at 1.74, 2 at 1.93 and 2 at 1.98 Å) and 1 F at 2.24 Å [VO₅F octahedron, uneven bonds, angles 78 to 101°]", "V2": "4 O (1 at 1.84, 1 at 1.87 and 2 at 1.89 Å) and 2 F at 2.07 Å [VO₄F₂ octahedron, angles 81 to 105°]", "V3": "6 O at 1.93 to 2.02 Å [VO₆ octahedron, angles 83 to 99°]", "O1, O2, O4 and O5": "3 V at 1.84 to 1.98 Å", "O3": "3 V (1 at 1.74 and 2 at 2.02 Å)", "F": "3 V (2 at 2.07 and 1 at 2.24 Å)"}, "shortest_distances_of_other_pairs_Å": {"V–V": 2.99}, "lowest_mixture_of_other_formulas": [{"formula": "V2O3F", "space_group": "Imma", "share_of_atoms": 0.667, "formation_energy_eV_per_atom": -2.67, "structure_is_from": "the Materials Project"}, {"formula": "VO2", "space_group": "P2_1/c", "share_of_atoms": 0.333, "formation_energy_eV_per_atom": -2.465, "structure_is_from": "our own calculations"}], "energy_above_that_mixture_meV_per_atom": -6}, "structure": {"cell": {"a": 2.986, "b": 4.541, "c": 13.613}, "sites": [["V", "2a", 0, 0.2031, 0], ["V", "2a", 0, 0.2118, 0.3139], ["V", "2a", 0, 0.2915, 0.6569], ["O", "2a", 0, 0.5162, 0.2242], ["O", "2a", 0, 0.5741, 0.5506], ["O", "2a", 0, 0.9275, 0.0883], ["O", "2a", 0, 0.9543, 0.4208], ["O", "2a", 0, 0.9727, 0.7559], ["F", "2a", 0, 0.5593, 0.8863]], "relaxed_in": "r²SCAN+U (U = 1 eV on V)", "before_relaxation": {"source": "a calculated one from the Materials Project", "space_group": "Pmn2_1", "cell": {"a": 2.905, "b": 4.579, "c": 13.743}, "sites": [["V", "2a", 0, 0.213, 0], ["V", "2a", 0, 0.2165, 0.317], ["V", "2a", 0, 0.28, 0.6583], ["O", "2a", 0, 0.5259, 0.227], ["O", "2a", 0, 0.5723, 0.557], ["O", "2a", 0, 0.9265, 0.0923], ["O", "2a", 0, 0.96, 0.4242], ["O", "2a", 0, 0.9698, 0.7578], ["F", "2a", 0, 0.5497, 0.891]]}}, "notes_on_the_results": {"notes": ["Through its 5 O and 1 F, V1 shares edges with 2 V, and corners with 8 V (V–O/F–V 128 to 134°). Through its 4 O and 2 F, V2 shares edges with 2 V, and corners with 8 V (V–O/F–V 128 to 134°). Through its 6 O, V3 shares edges with 2 V, and corners with 8 V (V–O–V 128 to 132°).", "Occupations of the d shells' natural orbitals, out of 1 for each spin, with U = 1 eV on V: V1, majority 0.96, 0.35, 0.31 × 2, 0.28 and minority 0.27 × 2, 0.17, 0.16, 0.08; V2, majority 0.98, 0.37 × 2, 0.27, 0.24 and minority 0.29, 0.23, 0.16, 0.15, 0.08; V3, majority 0.93, 0.85, 0.30, 0.25, 0.17 and minority 0.23, 0.22, 0.11, 0.09, 0.07.", "The electrons with a U may settle in several states, and this is the lowest that a search found in this cell.", "The band gap is indirect, from a point near k = (0.32, 0.15, 0) to Γ. Both edges of the gap belong to the majority spin. The least direct gap within one spin lies at a point near k = (0.26, 0.22, 0). Here k is in the reciprocal axes of the conventional cell."]}, "run_times": {"relaxation_and_ground_state": ["r²SCAN+U single point, 13 runs (18 atoms): from 14 s to 47 s (both of those: 24 k-points, spin-polarised, light settings) on 4 vCPUs (AMD EPYC), summing to 6.6 min.", "r²SCAN+U single point, 40 runs (spin-polarised): from 12 s (18 atoms, 120 k-points, light settings) to 1.8 min (72 atoms, 54 k-points, light settings) on 16 vCPUs, summing to 24 min.", "r²SCAN+U search for the lowest filling of the orbitals, 2 runs (18 atoms, 18 k-points, spin-polarised, light settings): 25 to 97 s each on 4 vCPUs (AMD EPYC).", "r²SCAN+U relaxation, 10 runs (spin-polarised): from 28 s (18 atoms, 120 k-points, 7 steps) to 3.0 min (36 atoms, 60 k-points, 7 steps) on 16 vCPUs (AMD EPYC), summing to 13 min.", "r²SCAN+U single point with band energies, 3 runs (18 atoms, 192 k-points, spin-polarised): from 17 s (bands at 10 k-points) to 35 s (bands at 150 k-points) on 16 vCPUs (AMD EPYC), summing to 75 s.", "Together these used 11 vCPU-hours."]}}